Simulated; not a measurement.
{"formula": "Tl2AgAlF6", "space_group": "Fm-3m", "property": "band gap", "method": {"name": "HSE06, without phonons or spin–orbit coupling, but for the values that name the coupling", "program": "dft", "known_error": "In our tests on ten halides of Tl or Pb, HSE06 without spin–orbit coupling missed the measured gap by 0.3 eV on average, either way."}, "notes": ["The change that spin–orbit coupling makes to the gap is from HSE06 made self-consistent with it.", "In our tests on five halides of Tl or Pb, HSE06's gap with the coupling was 0.4 to 1.0 eV narrower than the measured one."], "structure": {"cell": {"a": 8.486}, "sites": [["Tl", "8c", 0.25, 0.25, 0.25], ["Ag", "4a", 0, 0, 0], ["Al", "4b", 0.5, 0.5, 0.5], ["F", "24e", 0.2861, 0, 0]], "relaxed_in": "r²SCAN", "starting_structure": "a calculated one from the Open Quantum Materials Database"}, "values": {"band_gap_eV": 4.91, "gap_type": "direct", "valence_top_at": "X", "conduction_bottom_at": "X", "least_direct_gap_eV": 4.91, "band_gap_with_spin_orbit_eV": 4.69, "least_direct_gap_with_spin_orbit_eV": 4.69}, "ground_state": {"method": "r²SCAN", "program": "dft", "energy_above_hull_meV_per_atom": 0, "band_gap_eV": 3.51, "band_gap_with_spin_orbit_eV": 3.3, "magnetic_order": "none"}, "run_times": {"this_property": ["HSE06 single point with band energies, 2 runs (10 atoms, 3×3×3 k-mesh): 5 s (bands at 1 k-point) and 8 s (bands at 3 k-points) on 16 vCPUs (AMD EPYC).", "HSE06+SOC single point with band energies (10 atoms, 3×3×3 k-mesh, bands at 1 k-point): 19 s on 16 vCPUs (AMD EPYC).", "Together these used 8.5 vCPU-minutes."]}}